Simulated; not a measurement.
{"formula": "La2InN", "space_group": "Cmcm", "property": "optical response and colour of a metal", "method": {"name": "r²SCAN", "program": "dft", "known_error": "In our tests on 21 metals, its reflectance near 633 nm missed the measured one by 4 percentage points in the median, but by 19 to 28 in copper, TiN and AuAl₂, and in an earlier test by 38 in VN."}, "notes": ["The spectrum is that of independent particles, without local fields or spin–orbit coupling. The free electrons' damping isn't calculated, but taken as 0.1 eV. The transitions between bands are smeared by 0.1 eV, and their lifetimes, which would smooth peaks and dips, are left out.", "A reflectance is a flat surface's at normal incidence, and the colour is that of its mirror reflection in daylight. They and ε are means over polarisations. The film is free-standing and has that mean ε, and the sunlight is AM1.5G. The sphere is far smaller than the wavelength, and a value for a range is a mean over photon energy.", "r²SCAN misplaces the f levels of La, so the transitions from or to them are unreliable.", "The lowest plasmon is taken as the first energy at which ε₁ rises through zero with an ε₂ under 2, or under 5 if that zero is sharp. The strongest peak of energy loss can lie far higher. Over 8 eV ε₁ often grazes zero, so the plasmon can be many eV wide, and another zero could have counted. Its energy hasn't been tested against measurement."], "structure": {"cell": {"a": 3.714, "b": 20.407, "c": 5.155}, "sites": [["La", "4c", 0, 0.1122, 0.25], ["La", "4c", 0, 0.2894, 0.25], ["In", "4c", 0, 0.4588, 0.25], ["N", "4c", 0, 0.6976, 0.25]], "relaxed_in": "r²SCAN", "starting_structure": "a calculated one from the Alexandria database"}, "values": {"unscreened_plasma_energy_of_free_electrons_eV": 3.16, "least_unscreened_plasma_energy_over_polarisations_eV": 1.94, "polarisation_of_plasmon_and_onset": "along a", "lowest_plasmon_eV": 11.81, "interband_onset_eV": null, "reflectance_percent": {"450 nm": 43, "550 nm": 54, "633 nm": 54, "650 nm": 54}, "permittivity_at_633_nm": {"ε1": 1.7, "ε2": 20}, "interband_ε2": {"0.5 eV": 28, "0.75 eV": 25, "1 eV": 21, "1.25 eV": 19, "1.5 eV": 18, "2 eV": 19, "3 eV": 7.7, "5 eV": 7.6}, "colour_CIELAB": {"L*": 78, "a*": -3, "b*": 10, "C*": 10}, "sunlight_absorbed_by_an_opaque_piece_percent": 48, "daylight_through_a_10_nm_film_percent": 26, "width_of_hyperbolic_range_eV": 0.0, "absorption_of_a_small_sphere_in_water_um2_per_um3": {"400 to 700 nm": 21, "700 to 1350 nm": 5.5}, "mean_interband_ε2_from_800_to_2500_nm": 22}, "ground_state": {"method": "r²SCAN", "program": "dft", "energy_above_hull_meV_per_atom": 45, "magnetic_order": "none"}, "notes_on_the_results": {"notes": ["The free electrons' plasma energy is 3.16 eV (3.9 along a, 1.9 along b and 3.3 along c). The plasmon is given for light polarised along a, where the crystal conducts best. That polarisation's ε₁ first rises through zero at 2.68 eV, but with an ε₂ of 5.7 that is too damped to count as a plasmon. The lowest zero that is sharp, or has little loss, is the plasmon at 11.81 eV.", "For light polarised along a, the ε₂ of the transitions between bands is already over 1 at 0.3 eV, the lowest energy that is looked at, so no onset is given. A clear window, in which it stays under 1 just above the plasmon, is looked for only where the plasmon lies under 5 eV.", "At 633 nm, by axis, ε is −5.9 + 12i along a, 5.5 + 23i along b and 5.5 + 24i along c. Depending on the polarisation, it reflects 58% along a, 52% along b and 53% along c, a contrast of 5 points by the unrounded values.", "The absorption of a small sphere of it in water has no strong, clear peak between 0.5 and 5 eV, but rises to 67 μm² per μm³ by 5 eV. The sphere's plasmon needs ε₁ near −3.5 and a small ε₂.", "From 2.69 eV to 4.99 eV, ε₁ is negative for one polarisation and positive for another, and that is the widest of several such stretches. But to count as hyperbolic it has to be larger in size than ε₂ in both, and no such range is 0.05 eV wide. Within that stretch it comes nearest at 3.09 eV, where ε is 2.7 + 6.3i along a, 1.8 + 8.8i along b and −3.5 + 8.1i along c."]}, "run_times": {"this_property": ["r²SCAN single point with independent-particle optics (8 atoms, 336 k-points, 168-point k-mesh for the optics, 145 bands, k·p interpolation between the k-points): 2.1 min on 4 vCPUs (AMD EPYC)."]}}